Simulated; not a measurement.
{"material": "amorphous Sr₀.₈B₀.₂O₁.₁ on GaN", "family": "amorphous insulators on GaN and silicon carbide", "design": {"channel": "GaN", "host": "Sr", "guest": "B", "share": 0.2, "nitrogen": 0}, "what": "one cell of amorphous Sr₀.₈B₀.₂O₁.₁", "formula": "Sr40B10O55", "method": "Quenched from the melt with the learned potential PET-MAD, which also gave the vibrations, and relaxed with its cell in r²SCAN (our DFT code). The gap with vibrations is from one snapshot, so its difference from the gap at rest is noisy. A gap is at Γ. It passes over one filled level for every 20 anions, and up to as many empty ones that are spread over fewer than ten atoms. Our DFT code is version 0.2.0, and VASP is version 6.6.1, in our patched build r10. PET-MAD gives forces in two ways, as the gradient of its energy and by a quicker direct prediction, which needn't agree with it. This cell was quenched with the gradient, and the glasses in the method's own check against measurements with the direct forces. The optical permittivity is from r²SCAN in VASP.", "check_against_measurements": {"summary": "Barriers for holes were compared with 18 photoemission values from three groups, mostly of simple oxides on GaN. A change of insulator within one group's values was 0.63 eV off, against 1.03 eV for predicting no change, but among the metal oxides alone it was hardly better than predicting no change. Barriers for electrons failed the same check (1.6 eV off, no better than no change), and oxynitrides, the interface's own dipole and the other properties are unchecked.", "properties": {"barrier for holes": {"bar": "missed, with an error in a change of 0.63 eV, where 0.5 was allowed and predicting no change gives 1.03", "least_change_taken_as_resolved": "0.65 eV"}}, "failed": {"barrier for electrons": "an error in a change of 1.63 eV, against a bar of 0.50 and 1.60 for predicting no change"}}, "known_limit": "Against 12 measured cases on GaN and SiC, ten of this method's conduction edges were within about 0.8 eV, as often high as low. MgO's was about 3 eV too low, and that of an oxide of Al and Ti 1.5 eV too high. So a change in the barrier for electrons between insulators was no better than predicting none.", "caveats": ["By our own rule, a cell is partly crystallised if its cations' strongest Bragg peak is over half a perfect crystal's. Glassy ones have 0.15 to 0.4 of it, and some lie between.", "The hybrid's gaps of these glasses can miss those of real films by about 2 eV either way. Silica's is 9.9 eV against a measured 8.9 (Afanas'ev and Stesmans, 2000), and MgO's barriers on GaN are 2.3 eV for holes and 0.1 for electrons, against a measured 1.2 and 2.8 (Supardan and colleagues, 2019)."], "quench_ps": 13.8, "partly_crystallised": false, "density_g_cm3": 4.06, "optical_permittivity_zz": 3.058, "gap_ev": {"r2scan": 2.725, "hse06": 3.727, "dielectric_dependent_pbe0": 5.112, "dielectric_dependent_pbe0_with_vibrations": 4.888}, "cations": {"B": {"anions_around": 3.0, "median_bond_angstrom": 1.384}, "Sr": {"anions_around": 5.75, "median_bond_angstrom": 2.552}}, "largest_force_left_ev_angstrom": 0.023, "structure_from_learned_potential": {"lattice_angstrom": [[12.329, 0.0, 0.0], [0.0, 12.329, 0.0], [0.0, 0.0, 12.329]], "sites_fractional": [["Sr", 0.7327, 0.4337, 0.3983], ["O", 0.5599, 0.0279, 0.1681], ["Sr", 0.1965, 0.2695, 0.5083], ["Sr", 0.5657, 0.9284, 0.5812], ["B", 0.227, 0.5145, 0.41], ["Sr", 0.6677, 0.2165, 0.7404], ["O", 0.6302, 0.3345, 0.561], ["Sr", 0.1223, 0.1467, 0.0842], ["Sr", 0.949, 0.7387, 0.7929], ["Sr", 0.3966, 0.9742, 0.2567], ["Sr", 0.8458, 0.4491, 0.8084], ["Sr", 0.2513, 0.8877, 0.6397], ["O", 0.2259, 0.1926, 0.9002], ["O", 0.1187, 0.199, 0.3165], ["O", 0.5064, 0.6214, 0.2744], ["O", 0.1311, 0.3613, 0.1234], ["O", 0.377, 0.201, 0.4247], ["Sr", 0.0813, 0.5801, 0.6228], ["O", 0.4128, 0.8005, 0.6171], ["O", 0.2641, 0.8073, 0.8248], ["Sr", 0.2838, 0.8889, 0.02], ["Sr", 0.8825, 0.1602, 0.2556], ["O", 0.3773, 0.805, 0.1732], ["B", 0.6053, 0.5853, 0.2435], ["B", 0.6568, 0.0734, 0.2024], ["Sr", 0.3305, 0.6106, 0.8318], ["Sr", 0.5459, 0.4255, 0.87], ["O", 0.3112, 0.0776, 0.5627], ["O", 0.8865, 0.6053, 0.9447], ["O", 0.8748, 0.3136, 0.3946], ["O", 0.7055, 0.0738, 0.5876], ["O", 0.6459, 0.7822, 0.0725], ["Sr", 0.4842, 0.8107, 0.7998], ["O", 0.5169, 0.633, 0.8806], ["B", 0.3819, 0.1021, 0.4787], ["O", 0.165, 0.4055, 0.671], ["Sr", 0.0817, 0.6051, 0.0076], ["Sr", 0.6157, 0.1684, 0.4306], ["B", 0.6307, 0.4356, 0.6107], ["Sr", 0.8161, 0.4909, 0.0833], ["O", 0.4459, 0.9498, 0.9285], ["O", 0.1187, 0.5454, 0.4234], ["B", 0.0334, 0.3614, 0.0651], ["B", 0.9969, 0.8272, 0.5663], ["O", 0.5855, 0.3329, 0.3273], ["Sr", 0.347, 0.1941, 0.7408], ["O", 0.4955, 0.2395, 0.8341], ["O", 0.9122, 0.0733, 0.4196], ["Sr", 0.0668, 0.252, 0.7816], ["O", 0.2903, 0.5842, 0.0201], ["O", 0.693, 0.624, 0.3093], ["O", 0.2479, 0.4127, 0.3662], ["O", 0.714, 0.0851, 0.8714], ["Sr", 0.8242, 0.1998, 0.9742], ["Sr", 0.2951, 0.2581, 0.2453], ["Sr", 0.7366, 0.6855, 0.6054], ["O", 0.405, 0.3085, 0.0909], ["O", 0.9403, 0.3333, 0.1223], ["Sr", 0.4804, 0.6781, 0.4786], ["Sr", 0.2658, 0.3813, 0.9791], ["Sr", 0.8134, 0.9212, 0.4392], ["O", 0.3423, 0.3548, 0.614], ["O", 0.2856, 0.061, 0.1333], ["O", 0.6378, 0.8032, 0.4623], ["Sr", 0.4485, 0.3986, 0.4506], ["Sr", 0.7171, 0.7077, 0.9119], ["O", 0.8406, 0.8582, 0.9048], ["Sr", 0.0878, 0.0473, 0.4397], ["Sr", 0.4885, 0.6688, 0.0691], ["O", 0.8739, 0.2593, 0.7663], ["O", 0.628, 0.5267, 0.1536], ["Sr", 0.7969, 0.9661, 0.7497], ["O", 0.0334, 0.3879, 0.9571], ["B", 0.2757, 0.4008, 0.6909], ["B", 0.8037, 0.6493, 0.2869], ["O", 0.0807, 0.7882, 0.6294], ["Sr", 0.0202, 0.6995, 0.3338], ["O", 0.104, 0.7097, 0.1705], ["Sr", 0.9473, 0.8733, 0.0565], ["O", 0.8976, 0.5868, 0.6714], ["O", 0.8315, 0.7562, 0.2854], ["O", 0.8933, 0.8366, 0.6096], ["Sr", 0.5891, 0.3274, 0.1371], ["O", 0.3187, 0.4261, 0.7903], ["O", 0.7038, 0.1558, 0.1438], ["Sr", 0.6341, 0.9624, 0.9905], ["O", 0.137, 0.6601, 0.8151], ["O", 0.665, 0.8162, 0.733], ["O", 0.3116, 0.5825, 0.4318], ["O", 0.6013, 0.5255, 0.5456], ["Sr", 0.4153, 0.1377, 0.9906], ["O", 0.1001, 0.8102, 0.9301], ["O", 0.7138, 0.3782, 0.9647], ["B", 0.1662, 0.7622, 0.8546], ["O", 0.7054, 0.0312, 0.2948], ["O", 0.0166, 0.8546, 0.4593], ["Sr", 0.6357, 0.826, 0.2595], ["O", 0.0713, 0.1605, 0.6049], ["O", 0.8735, 0.564, 0.2782], ["O", 0.4598, 0.0292, 0.444], ["Sr", 0.2826, 0.6437, 0.214], ["O", 0.9544, 0.063, 0.0831], ["Sr", 0.8825, 0.2025, 0.5588], ["Sr", 0.0329, 0.3836, 0.3066], ["O", 0.6638, 0.4479, 0.7157]]}, "structure_after_r2scan": {"lattice_angstrom": [[12.406, -0.595, -0.105], [-0.595, 11.999, -0.266], [-0.105, -0.266, 12.381]], "sites_fractional": [["Sr", 0.7297, 0.4554, 0.4106], ["O", 0.5535, 0.093, 0.1235], ["Sr", 0.1916, 0.3478, 0.4958], ["Sr", 0.5705, 0.9328, 0.5638], ["B", 0.2195, 0.5815, 0.4339], ["Sr", 0.6617, 0.208, 0.7395], ["O", 0.6433, 0.3266, 0.5654], ["Sr", 0.1101, 0.0522, 0.9978], ["Sr", 0.9558, 0.7544, 0.8094], ["Sr", 0.426, 0.009, 0.2566], ["Sr", 0.8368, 0.449, 0.8217], ["Sr", 0.2551, 0.8389, 0.5831], ["O", 0.2113, 0.1715, 0.8756], ["O", 0.1035, 0.2563, 0.3375], ["O", 0.517, 0.6118, 0.2656], ["O", 0.1071, 0.2664, 0.0896], ["O", 0.3175, 0.1617, 0.3993], ["Sr", 0.0619, 0.5778, 0.6443], ["O", 0.4298, 0.7883, 0.5944], ["O", 0.2691, 0.7918, 0.783], ["Sr", 0.2766, 0.843, 0.0661], ["Sr", 0.9307, 0.1653, 0.2376], ["O", 0.4163, 0.8146, 0.2121], ["B", 0.6022, 0.5738, 0.2147], ["B", 0.6449, 0.0921, 0.1908], ["Sr", 0.3079, 0.5926, 0.8383], ["Sr", 0.5334, 0.4089, 0.8759], ["O", 0.304, 0.0382, 0.5471], ["O", 0.8807, 0.6186, 0.9666], ["O", 0.8546, 0.3246, 0.4083], ["O", 0.7317, 0.0691, 0.5812], ["O", 0.672, 0.7847, 0.0741], ["Sr", 0.472, 0.8019, 0.7859], ["O", 0.5045, 0.6254, 0.872], ["B", 0.3665, 0.0951, 0.4725], ["O", 0.2062, 0.4545, 0.6836], ["Sr", 0.0795, 0.6037, 0.0191], ["Sr", 0.691, 0.176, 0.4088], ["B", 0.6333, 0.4282, 0.6208], ["Sr", 0.8014, 0.4969, 0.0939], ["O", 0.4448, 0.8899, 0.9635], ["O", 0.1139, 0.5341, 0.452], ["B", 0.0381, 0.3426, 0.0583], ["B", 0.0003, 0.8347, 0.5801], ["O", 0.5969, 0.3282, 0.3258], ["Sr", 0.3246, 0.1714, 0.7202], ["O", 0.4842, 0.204, 0.8211], ["O", 0.9166, 0.0831, 0.406], ["Sr", 0.0776, 0.2774, 0.784], ["O", 0.2894, 0.5878, 0.0314], ["O", 0.7083, 0.6054, 0.2656], ["O", 0.3025, 0.5157, 0.4122], ["O", 0.7052, 0.0838, 0.8724], ["Sr", 0.8226, 0.2008, 0.9802], ["Sr", 0.2488, 0.2162, 0.2175], ["Sr", 0.7325, 0.6924, 0.6142], ["O", 0.3905, 0.2812, 0.0887], ["O", 0.9504, 0.3662, 0.1215], ["Sr", 0.4784, 0.6487, 0.475], ["Sr", 0.2616, 0.3574, 0.9848], ["Sr", 0.8295, 0.9174, 0.4483], ["O", 0.3484, 0.3469, 0.6171], ["O", 0.2672, 0.035, 0.126], ["O", 0.6487, 0.7892, 0.4612], ["Sr", 0.47, 0.3225, 0.4616], ["Sr", 0.7059, 0.6978, 0.8959], ["O", 0.8343, 0.8588, 0.8991], ["Sr", 0.1072, 0.0825, 0.4524], ["Sr", 0.4864, 0.6862, 0.0543], ["O", 0.8835, 0.2623, 0.7705], ["O", 0.6012, 0.519, 0.1175], ["Sr", 0.7977, 0.9725, 0.7529], ["O", 0.0575, 0.3977, 0.9628], ["B", 0.2992, 0.401, 0.7], ["B", 0.8155, 0.6574, 0.2856], ["O", 0.0694, 0.775, 0.6358], ["Sr", 0.0508, 0.726, 0.3446], ["O", 0.136, 0.7131, 0.1804], ["Sr", 0.8723, 0.8501, 0.0823], ["O", 0.8797, 0.592, 0.6937], ["O", 0.8406, 0.7692, 0.2828], ["O", 0.8982, 0.8475, 0.6198], ["Sr", 0.5778, 0.3082, 0.1361], ["O", 0.3364, 0.3965, 0.8048], ["O", 0.7323, 0.1672, 0.177], ["Sr", 0.6304, 0.9557, 0.9913], ["O", 0.1256, 0.6615, 0.8339], ["O", 0.656, 0.8214, 0.7319], ["O", 0.2365, 0.6956, 0.4262], ["O", 0.6024, 0.5154, 0.5583], ["Sr", 0.4048, 0.1062, 0.9773], ["O", 0.1342, 0.847, 0.9123], ["O", 0.7132, 0.3659, 0.9652], ["B", 0.1776, 0.7722, 0.8411], ["O", 0.6385, 0.0166, 0.2733], ["O", 0.0326, 0.8794, 0.4827], ["Sr", 0.6221, 0.8087, 0.2666], ["O", 0.0905, 0.2109, 0.602], ["O", 0.8878, 0.5816, 0.307], ["O", 0.477, 0.0913, 0.4647], ["Sr", 0.3074, 0.6402, 0.2354], ["O", 0.9361, 0.0454, 0.079], ["Sr", 0.8965, 0.2128, 0.5634], ["Sr", 0.9985, 0.4149, 0.3181], ["O", 0.6555, 0.4397, 0.7293]]}, "run_times": ["r²SCAN and HSE06 on the channel's crystal in our DFT code (4 atoms): 11 s on 16 vCPUs (Intel Xeon).", "melt and quench of the insulator on the channel with PET-MAD, 10 runs (282 atoms): 996 to 1,590 s each on 16 vCPUs (AMD EPYC).", "r²SCAN relaxation of the stack in our DFT code, 10 runs (372 atoms): 498 to 1,105 s each on 16 vCPUs (AMD EPYC, Intel Xeon).", "melt, quench and vibrations of the glass with PET-MAD, on its energy's gradient, 6 runs (105 atoms): 4,225 to 4,439 s each on 4 vCPUs (AMD EPYC).", "r²SCAN relaxation of the glass in our DFT code, 6 runs (105 atoms): 137 to 455 s each on 16 vCPUs (AMD EPYC, Intel Xeon).", "levels of the glass in our DFT code, once with HSE06 and twice with dielectric-dependent PBE0, 6 runs (105 atoms): 234 to 678 s each on 16 vCPUs (AMD EPYC, Intel Xeon)."]}